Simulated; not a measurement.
{"material": "amorphous Si₇₄Mg₂₆ oxide", "family": "silicate glasses and oxynitrides", "design": {"base": "Si", "second": "Mg", "second_percent": 26, "third": null, "third_percent": 0, "fourth": null, "fourth_percent": 0, "nitrogen": 0}, "nominal_atomic_percent": {"Mg": 9.49, "O": 63.5, "Si": 27.01}, "method": "One cell of this glass, which learned potentials quenched from the melt and DFT then relaxed. One cell's values scatter about the glass's. Springs kept the hot anions from pairing. So fast a quench leaves more disorder than a real glass has, and the composition may really crystallise or unmix. VASP then calculated the cells in r²SCAN+rVV10 at one k-point, without spin. A cell counts as relaxed if no force is over 0.15 eV/Å. A learned potential proposes how the ions follow a strain or a field, and directions in which it slides are pinned. That can leave one cell's modulus a fifth too high. The moduli are Voigt's averages, an upper bound. Neighbours are counted within 1.32 times the cation's usual distance to its three nearest anions, and their means are over the cations. The mean bond length averages each kind of bond's median. The formation energy is from the elements' crystals and molecules, whose runs had their own cutoff and k-meshes, with no correction. The electrons' responses are plain r²SCAN's. The spectrum is of independent electrons on a finer mesh, with the empty bands raised by HSE06's shift. Tauc's line is fitted where α is 30,000 to 200,000 per cm, and no gap is given where it ends well below the cells' lowest transitions. The index is at 633 nm, from ε∞ in a finite field, with that spectrum's dispersion.", "check_against_measurements": {"summary": "Against measurements on dense films and bulk glasses of oxides and oxynitrides, this method's mean error, and its root-mean-square error in a change, were: density 1% low and 5% (45 cases); Young's modulus 18% low and 21% (29 cases); index 1% high and 3% (34 cases); dielectric constant κ 3% low and 37% (76 cases); Tauc gap 13% low and 23% (31 cases, and 1 with no value). Over amorphous materials of all sorts, they were 1% high and 2% for 50 bond lengths, and 1% high and 13% for 53 coordination numbers. No formation energy or thermal conductivity was compared.", "properties": {"density": {"bar": "met", "least_change_taken_as_resolved": "12%"}, "Young's modulus": {"bar": "missed, with an error in a change of 21% (23% among films), against a bar of 11% and 64% for predicting no change", "least_change_taken_as_resolved": "26%"}, "refractive index": {"bar": "missed, with an error in a change of 4.1% among films, against a bar of 3.5% and 19% for predicting no change", "least_change_taken_as_resolved": "7%"}, "dielectric constant κ": {"bar": "missed, with an error in a change of 37% (45% among films), against a bar of 15% and 90% for predicting no change", "least_change_taken_as_resolved": "57%"}, "Tauc gap": {"bar": "missed, with an error in a change of 23%, against a bar of 9% and 39% for predicting no change", "least_change_taken_as_resolved": "26%"}, "mean bond length": {"bar": "missed, with an error in a change of 2.7% among films, against a bar of 2% and 22% for predicting no change", "least_change_taken_as_resolved": "4%"}, "mean coordination number": {"bar": "missed, with an error in a change of 13% (15% among films), against a bar of 10% and 69% for predicting no change", "least_change_taken_as_resolved": "17%"}}}, "atoms_in_the_cell": {"Mg": 9, "O": 63, "Si": 27}, "density_g_per_cm3": 2.351, "youngs_modulus_gpa": 87.23, "mean_coordination": 4.083, "mean_bond_length_angstrom": 1.718, "formation_energy_ev_per_atom": -2.967, "bulk_modulus_gpa": 58.002, "shear_modulus_gpa": 34.91, "failures": [], "structure_from_the_learned_potential": {"cubic_cell_side_angstrom": 11.213, "positions_angstrom": {"Mg": [[4.857, 7.45, 9.567], [5.535, 2.058, 0.54], [7.764, 9.108, 9.027], [5.685, 0.632, 4.317], [7.306, 0.437, 10.308], [4.016, 7.458, 6.547], [0.316, 1.74, 1.106], [7.134, 8.945, 5.368], [3.385, 2.668, 2.644]], "O": [[8.473, 10.675, 2.343], [10.781, 7.345, 5.227], [5.914, 10.252, 3.045], [3.858, 8.572, 2.619], [4.783, 8.791, 7.995], [8.24, 3.423, 8.4], [8.018, 2.812, 3.526], [3.849, 10.774, 4.192], [4.155, 6.086, 8.315], [1.265, 3.087, 5.401], [6.85, 7.645, 9.939], [2.067, 4.757, 0.152], [0.118, 7.372, 7.789], [3.794, 11.056, 8.972], [1.285, 0.167, 4.724], [1.932, 9.202, 8.653], [4.297, 7.402, 0.214], [10.32, 9.213, 3.588], [6.591, 6.301, 1.06], [11.197, 0.292, 10.723], [0.376, 5.238, 6.38], [10.373, 2.011, 8.956], [7.8, 9.636, 7.159], [6.513, 2.166, 10.03], [5.677, 3.904, 8.166], [3.647, 2.697, 0.663], [1.503, 7.049, 10.051], [6.261, 10.287, 9.545], [10.112, 3.038, 6.61], [8.773, 4.942, 1.213], [6.556, 3.599, 1.403], [10.346, 9.497, 0.933], [8.817, 10.461, 10.136], [7.25, 11.185, 5.185], [7.047, 4.681, 10.309], [10.838, 8.972, 9.689], [11.139, 0.127, 2.381], [3.461, 4.009, 4.163], [1.335, 2.363, 10.559], [6.535, 0.421, 0.9], [11.039, 5.962, 0.483], [10.144, 2.755, 1.865], [3.404, 3.669, 9.383], [5.402, 2.104, 3.055], [8.244, 7.806, 4.431], [1.355, 0.622, 8.441], [5.198, 8.724, 5.063], [1.584, 1.913, 2.724], [3.385, 3.924, 6.855], [4.175, 5.991, 2.621], [5.795, 0.135, 7.263], [6.027, 4.557, 3.799], [3.427, 1.708, 5.347], [10.0, 6.759, 2.754], [2.134, 7.332, 6.104], [10.376, 1.663, 4.226], [2.053, 7.018, 1.471], [8.837, 7.385, 0.395], [8.412, 1.036, 7.433], [2.801, 10.606, 6.629], [10.257, 4.157, 4.255], [4.655, 6.082, 5.387], [6.87, 8.963, 1.06]], "Si": [[4.661, 9.371, 3.727], [9.766, 7.727, 4.053], [2.789, 0.194, 5.261], [11.073, 3.924, 5.647], [4.597, 5.33, 4.048], [2.443, 10.642, 8.204], [10.009, 10.154, 2.364], [0.527, 1.047, 3.617], [6.841, 3.511, 9.202], [7.218, 7.597, 0.285], [6.558, 3.271, 3.037], [9.279, 2.369, 7.788], [7.375, 11.16, 6.777], [2.676, 3.402, 10.771], [0.655, 6.863, 6.314], [3.675, 7.237, 1.657], [6.969, 10.378, 1.792], [9.685, 6.298, 1.263], [1.381, 6.236, 0.236], [9.663, 2.898, 3.361], [10.271, 10.092, 10.665], [7.263, 4.891, 0.671], [5.159, 10.316, 8.404], [4.161, 4.504, 8.168], [2.864, 3.263, 5.52], [0.48, 1.348, 9.556], [0.811, 8.091, 9.027]]}}, "structure_relaxed_by_dft": {"cubic_cell_side_angstrom": 11.192, "positions_angstrom": {"Mg": [[4.829, 7.441, 9.547], [5.522, 2.049, 0.532], [7.746, 9.089, 9.018], [5.67, 0.638, 4.325], [7.319, 0.456, 10.297], [4.01, 7.459, 6.541], [0.332, 1.721, 1.102], [7.125, 8.935, 5.367], [3.376, 2.665, 2.634]], "O": [[8.469, 10.648, 2.338], [10.744, 7.308, 5.221], [5.911, 10.236, 3.051], [3.856, 8.555, 2.612], [4.778, 8.788, 7.985], [8.231, 3.435, 8.389], [7.994, 2.802, 3.517], [3.836, 10.753, 4.174], [4.13, 6.088, 8.292], [1.256, 3.062, 5.374], [6.809, 7.638, 9.922], [2.063, 4.74, 0.168], [0.135, 7.348, 7.774], [3.792, 11.054, 8.959], [1.275, 0.165, 4.727], [1.948, 9.179, 8.651], [4.281, 7.378, 0.212], [10.307, 9.191, 3.601], [6.567, 6.294, 1.08], [0.0, 0.28, 10.71], [0.404, 5.223, 6.352], [10.359, 2.013, 8.945], [7.794, 9.621, 7.15], [6.492, 2.17, 10.0], [5.669, 3.912, 8.121], [3.646, 2.682, 0.663], [1.518, 7.022, 10.032], [6.268, 10.297, 9.524], [10.092, 3.041, 6.59], [8.746, 4.927, 1.208], [6.526, 3.591, 1.398], [10.349, 9.455, 0.944], [8.81, 10.435, 10.134], [7.251, 11.168, 5.168], [7.0, 4.69, 10.286], [10.833, 8.943, 9.676], [11.127, 0.122, 2.379], [3.456, 3.997, 4.157], [1.347, 2.353, 10.529], [6.536, 0.434, 0.903], [11.007, 5.953, 0.466], [10.114, 2.726, 1.842], [3.414, 3.673, 9.371], [5.376, 2.096, 3.053], [8.213, 7.791, 4.414], [1.342, 0.604, 8.414], [5.188, 8.713, 5.067], [1.585, 1.913, 2.723], [3.358, 3.913, 6.847], [4.156, 5.97, 2.615], [5.784, 0.144, 7.234], [6.016, 4.55, 3.795], [3.422, 1.7, 5.346], [9.978, 6.747, 2.741], [2.135, 7.347, 6.079], [10.344, 1.655, 4.218], [2.035, 7.01, 1.479], [8.804, 7.371, 0.386], [8.4, 1.045, 7.429], [2.812, 10.571, 6.615], [10.236, 4.15, 4.227], [4.642, 6.075, 5.385], [6.843, 8.953, 1.061]], "Si": [[4.657, 9.354, 3.724], [9.741, 7.706, 4.045], [2.783, 0.187, 5.251], [11.053, 3.916, 5.621], [4.585, 5.32, 4.045], [2.449, 10.617, 8.187], [10.004, 10.124, 2.368], [0.524, 1.048, 3.616], [6.822, 3.517, 9.174], [7.183, 7.587, 0.288], [6.535, 3.26, 3.029], [9.268, 2.378, 7.776], [7.373, 11.147, 6.763], [2.68, 3.394, 10.752], [0.662, 6.85, 6.293], [3.66, 7.219, 1.658], [6.961, 10.366, 1.795], [9.658, 6.286, 1.253], [1.375, 6.217, 0.241], [9.637, 2.885, 3.341], [10.265, 10.057, 10.657], [7.232, 4.884, 0.669], [5.157, 10.314, 8.389], [4.149, 4.505, 8.143], [2.852, 3.252, 5.507], [0.482, 1.338, 9.537], [0.827, 8.066, 9.012]]}}, "run_times": ["melt and quench on the learned potential PET-MAD-S 1.6 (with VASP's single points, to correct its pressure), 6 runs (99 to 101 atoms): 4,742 to 7,083 s each on 4 vCPUs (AMD EPYC, Intel Xeon).", "r²SCAN+rVV10 relaxation in VASP, 6 runs (99 to 101 atoms): 214 to 867 s each on 16 vCPUs (AMD EPYC, Intel Xeon).", "r²SCAN response to a field in VASP, 4 runs (99 to 101 atoms): 795 to 1,487 s each on 16 vCPUs (AMD EPYC, Intel Xeon).", "r²SCAN response to a field in VASP (again, by damped steps, as the Born charges had missed their sum rule) (99 atoms): 2,618 s on 16 vCPUs (AMD EPYC).", "r²SCAN+rVV10 force constants in VASP, 4 runs (99 to 101 atoms): 373 to 743 s each on 16 vCPUs (AMD EPYC, Intel Xeon).", "r²SCAN+rVV10 elastic constants in VASP, 6 runs (99 to 101 atoms): 732 to 1,144 s each on 16 vCPUs (AMD EPYC, Intel Xeon).", "HSE06 levels in VASP, 4 runs (99 to 101 atoms): 128 to 178 s each on 16 vCPUs (AMD EPYC).", "r²SCAN optical spectrum in VASP, 4 runs (99 to 101 atoms): 324 to 607 s each on 16 vCPUs (AMD EPYC, Intel Xeon)."]}